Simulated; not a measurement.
{"formula": "Ba2In3Sn", "space_group": "Pmm2", "property": "Mössbauer parameters", "of": {"nucleus": "119Sn"}, "method": {"name": "r²SCAN", "program": "our DFT code", "known_error": "In our tests its isomer shifts missed 27 measured ones by 0.12 mm/s on average, and its splittings were typically a quarter off, and too large for tin(II)."}, "notes": ["The parameters are for atoms at rest. Velocities are for the γ ray of 23.87 keV. The splitting has the sign of eQVzz, for the excited level's tabulated quadrupole moment Q of −132 mb (Stone, IAEA, INDC(NDS)-0833, 2021).", "The isomer shift is against CaSnO₃ or SnO₂, from the density at the nucleus by a straight line that is fitted to the measured shifts of 27 sites. How well it ranks similar crystals hasn't been tested.", "Spin–orbit coupling is left out, which can move the gradients at and beside In and Sn. In our tests it moved some heavy elements' by next to nothing, and Bi's in Bi₂Se₃ by over half."], "values": {"sites": {"Sn": {"isomer_shift_mm_per_s": 1.93, "quadrupole_splitting_mm_per_s": 0.83, "Vzz_1e21_V_per_m2": -9.88, "asymmetry": 0.33, "Vzz_axis": "along b"}}}, "structure": {"cell": {"a": 4.893, "b": 5.2, "c": 8.453}, "sites": [["Ba", "1a", 0, 0, 0], ["Ba", "1c", 0.5, 0, 0.4918], ["In", "1b", 0, 0.5, 0.3349], ["In", "1b", 0, 0.5, 0.6663], ["In", "1d", 0.5, 0.5, 0.8235], ["Sn", "1d", 0.5, 0.5, 0.1597]], "relaxed_in": "r²SCAN", "starting_structure": "a calculated one from the Alexandria database"}, "ground_state": {"method": "r²SCAN", "program": "our DFT code", "energy_above_hull_meV_per_atom": 32, "magnetic_order": "none"}, "repeats": [{"of": "a Mössbauer calculation", "report": ["Mössbauer parameters of ¹¹⁹Sn, by VASP in r²SCAN, for the crystal at rest and without moments. Every atom is held where it was in our DFT code's calculation of the quadrupole splitting.", "Sn: quadrupole splitting +0.80 mm/s, from Vzz = −9.43 along b and η = 0.34.", "Vzz is in 10²¹ V/m², and the splitting is for Q = −132 mb.", "Spin–orbit coupling is left out, which can move the gradients at and beside In and Sn.", "By ABINIT in r²SCAN, with every atom held where it was in our DFT code's calculation, the isomer shift of ¹¹⁹Sn is +1.93 mm/s at Sn. ABINIT freezes the core electrons, so it has a straight-line calibration of its own, which misses 27 measured sites by 0.12 mm/s on average.", "ABINIT's shift is for our DFT code's structure, and comes from a line of its own, fitted to nearly the same measured crystals. The number of sites follows from the structure, which the repeat holds, so it isn't checked."]}], "notes_on_the_results": {"notes": ["By Löwdin's projections, Sn's valence shell holds 1.28 s and 2.89 p electrons, of which the p orbital along the axis of Vzz holds 1.11 electrons, and the two across it 0.89 each on average. These counts move charge from anions to cations, so they compare only between sites with like neighbours, and to about 0.03 electron. In our tests such counts followed large changes of a gradient, but not always those of about 10%. In a few test crystals an s electron was worth about +3.6 mm/s of shift, and a p electron −0.4."]}, "run_times": {"this_property": ["Our DFT code, r²SCAN single point with electric field gradients, 2 runs (6 atoms): 11 s (900 k-points) and 26 s (1,848 k-points) on 16 vCPUs (AMD EPYC).", "Our DFT code, r²SCAN single point (6 atoms, 392 k-points): 52 s on 4 vCPUs (Intel Xeon).", "Together these used 13 vCPU-minutes."]}}